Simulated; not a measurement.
{"formula": "La3AgAu2", "space_group": "P4/mmm", "property": "orbital make-up of the electronic states", "method": {"name": "r²SCAN, with Löwdin's projections of the states", "program": "our DFT code", "known_error": "In our tests on 61 crystals, our DFT code and VASP agreed within 0.05 eV on a centre and 1 point on a share nine times in ten, but another choice of orbitals often changes a share by 10 to 60% of itself, and typically moves a centre by 0.1 eV, or by 0.3 for an early metal's d and 0.7 for a metal's p."}, "notes": ["Our DFT code projects the states on free atoms' orbitals, made orthogonal by Löwdin's method, and our own script averages over energy, so counts and shares are approximate.", "A shell's centre is the mean energy of the middle 80% of its filled states, over all its element's atoms, and its marks are the means around their 10% and 90% points. Its count includes its share of the bonds, so a formally empty shell has one too.", "Energies are from the Fermi level, and states are counted down to −12 eV, or −17 for La 5d. A shell may have gaps between its marks, so its centre is a mean and needn't be a level. Weight in a distant band can pull a mark far out, and the centre too.", "Densities of states are of both spins, and are converged to about 5%, except beside narrow peaks and in dips. Those at the Fermi level are averaged over about 0.1 eV, so beside a steep edge they take in its tail.", "The rest of the states lies in shells that aren't named, such as most elements' outer s, or in no orbital, as between the atoms. Most metals' empty p shells aren't projected on, so their neighbours' counts and shares take in part of that weight.", "The d shell of La is wide enough to take in part of the neighbours' states, so its weight in the filled states and at the Fermi level can be too high.", "The f shell of La is empty in the free atom, so its count is mixed in from other states, and its weight in the filled states and at the Fermi level depends much on the projection.", "These states are calculated without spin–orbit coupling, which would split Au 5d."], "structure": {"cell": {"a": 3.796, "c": 11.307}, "sites": [["La", "1a", 0, 0, 0], ["La", "2g", 0, 0, 0.327], ["Ag", "1d", 0.5, 0.5, 0.5], ["Au", "2h", 0.5, 0.5, 0.1684]], "relaxed_in": "r²SCAN", "starting_structure": "a calculated one from the Alexandria database"}, "values": {"filled_shells": {"La 5d": {"electrons_per_atom": 2.2, "centre_eV": -2.18, "lower_mark_eV": -5.2, "upper_mark_eV": -0.2}, "La 4f": {"electrons_per_atom": 0.2, "centre_eV": -1.88, "lower_mark_eV": -5.1, "upper_mark_eV": -0.1}, "Ag 4d": {"electrons_per_atom": 9.7, "centre_eV": -5.03, "lower_mark_eV": -5.3, "upper_mark_eV": -4.6}, "Au 5d": {"electrons_per_atom": 9.5, "centre_eV": -4.87, "lower_mark_eV": -5.3, "upper_mark_eV": -4.2}}, "states_at_the_fermi_level_per_eV_per_atom": 0.76, "mean_states_per_eV_per_atom_in_ranges_from_the_fermi_level": {"−1.5 to 0 eV": 0.62, "−0.3 to 0 eV": 0.81, "0 to 0.3 eV": 0.91, "0 to 1.5 eV": 1.39}, "shares_at_the_fermi_level_percent": {"La 5d": 65, "La 4f": 8, "Au 5d": 4, "Ag 4d": 1, "the rest": 21}, "states_at_the_fermi_level_per_eV_per_atom_of_its_element": {"La 5d": 0.99, "La 4f": 0.13, "Ag 4d": 0.063, "Au 5d": 0.091}}, "ground_state": {"method": "r²SCAN", "program": "our DFT code", "energy_above_hull_meV_per_atom": 44, "magnetic_order": "none"}, "notes_on_the_results": {"notes": ["Within 1.5 eV of the Fermi level the density of states, per eV and atom and averaged over about 0.1 eV, is highest (3.36) at the upper end of that range. Within 1.5 eV of the Fermi level it is lowest (0.23) at the lower end of that range."]}, "run_times": {"this_property": ["Our DFT code, r²SCAN single point with density of states (6 atoms, 324 k-points, 1,734-point k-mesh for the density of states): 36 s on 4 vCPUs (AMD EPYC)."]}}